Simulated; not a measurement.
{"formula": "Zn2GeF8", "space_group": "C2/m", "property": "effective masses", "method": {"name": "r²SCAN without spin–orbit coupling or phonons, as the bare bands' conductivity masses, averaged over each edge's carriers at 300 K", "program": "The DFT code and BoltzTraP2 26.3.1"}, "notes": ["A carrier's mass is the harmonic mean over directions.", "The distance to the next band is the least at one k-point, among the states within 0.1 eV of the edge.", "Values are capped at 50 mₑ. A heavier mass is only rough, and the interpolation's noise can make it far too light.", "Coordinates of k are in the reciprocal axes of the conventional cell.", "The remaining notes are on the crystal's structure and ground state.", "The gap of a halide in r²SCAN is typically 25 to 35% too narrow, by our tests."], "caution": "Some of these results are doubtful; see the notes after them.", "structure": {"cell": {"a": 8.92, "b": 6.624, "c": 4.234, "beta": 90.41}, "sites": [["Zn", "4i", 0.3776, 0, 0.7504], ["Ge", "2a", 0, 0, 0], ["F", "4i", 0.1583, 0, 0.7366], ["F", "4i", 0.3986, 0, 0.257], ["F", "8j", 0.096, 0.1926, 0.2228]], "relaxed_in": "r²SCAN", "starting_structure": "a calculated one from the Alexandria database"}, "values": {"electron_mass_mₑ": 0.49, "electron_masses_by_direction_mₑ": {"at 15° from a": 0.45, "along b": 0.48, "at 15° from the normal to the ab plane": 0.54}, "electron_density_of_states_mass_mₑ": 0.49, "effective_density_of_conduction_states_at_300_K_per_cm3": 8.5e+18, "conduction_bottom_at": "Γ", "distance_to_the_next_conduction_band_eV": 3.56, "hole_mass_mₑ": 3.2, "hole_masses_by_direction_mₑ": {"along c": 1.1, "along a": 24, "along b": "over 50"}, "hole_density_of_states_mass_mₑ": 18, "effective_density_of_valence_states_at_300_K_per_cm3": 1.9e+21, "valence_top_at": "near k = (0.63, 0.24, −0.44)", "distance_to_the_next_valence_band_eV": 0.0}, "ground_state": {"method": "r²SCAN", "program": "dft", "energy_above_hull_meV_per_atom": 64, "magnetic_order": "none"}, "notes_on_the_results": {"notes": ["The valence band comes within 0.02 eV of its top at a point near k = (0.67, 0.06, −0.43) too.", "Holes, whose edge lies at a point near k = (0.63, 0.24, −0.44): 1.13 mₑ along c, 23.7 along a and 420 along b, with a harmonic mean of 3.23. Their band comes within 0.02 eV of that edge at a point near k = (0.67, 0.06, −0.43). Their density-of-states mass, with all bands and valleys, is 18.0 mₑ. At the edge's own wavevector, the next band lies 0.15 eV lower. Among the states within 0.1 eV of the edge, that vertical distance falls to zero.", "A check of the slopes at some points suggests that the interpolation makes the holes about 9% too light."], "on_the_method": {"known_error": "We have no test on bands as narrow as its holes', whose masses depend strongly on the functional, and whose real carriers often hop as small polarons, while in our tests the electrons' masses of 12 semiconductors were 8% off HSE06's."}}, "run_times": {"this_property": ["r²SCAN single point with band energies, 2 runs (11 atoms, 80 k-points): 6 s (bands at 1 k-point) and 10 s (bands at 134 k-points) on 4 vCPUs (AMD EPYC).", "r²SCAN single point with band energies, 4 runs (11 atoms, 80 k-points): from 6 s to 13 s (both of those: bands at 320 k-points) on 16 vCPUs, summing to 34 s.", "BoltzTraP2, band interpolation and Boltzmann transport (11 atoms, 5 bands, 648 irreducible k-points): 20 s on 4 vCPUs (AMD EPYC).", "Together these used 11 vCPU-minutes."]}}